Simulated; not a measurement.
{"formula": "P2TeO6F2", "space_group": "P-3", "property": "band gap", "method": {"name": "HSE06, without phonons or spin–orbit coupling, but for the values that name the coupling", "program": "dft"}, "notes": ["The change that spin–orbit coupling makes to the gap is from HSE06 made self-consistent with it."], "values": {"band_gap_eV": 5.07, "gap_type": "direct", "valence_top_at": "A", "conduction_bottom_at": "A", "least_direct_gap_eV": 5.07, "band_gap_with_spin_orbit_eV": 4.67, "least_direct_gap_with_spin_orbit_eV": 4.67}, "structure": {"cell": {"a": 5.115, "c": 6.821}, "sites": [["P", "2d", "1/3", "2/3", 0.2451], ["Te", "1a", 0, 0, 0], ["O", "6g", 0.0611, 0.3679, 0.1848], ["F", "2d", "1/3", "2/3", 0.4712]], "relaxed_in": "r²SCAN+rVV10", "starting_structure": "a calculated one from the Alexandria database"}, "ground_state": {"method": "r²SCAN+rVV10", "program": "dft", "energy_above_hull_meV_per_atom": 24, "band_gap_eV": 4.24, "band_gap_with_spin_orbit_eV": 3.88, "magnetic_order": "none"}, "notes_on_the_results": {"on_the_method": {"known_error": "In our tests on crystals other than halides to which it gave 4 to 6 eV, HSE06 missed 14 measured band gaps by 0.4 eV on average, nearly always too narrow, and 28 edges of absorption by as much, either way."}}, "run_times": {"this_property": ["HSE06 single point with band energies (11 atoms, 36 k-points, bands at 3 k-points): 9 s on 16 vCPUs (AMD EPYC).", "HSE06 single point (11 atoms, 24 k-points): 7 s on 16 vCPUs (AMD EPYC).", "HSE06+SOC single point (11 atoms, 24 k-points): 26 s on 16 vCPUs (AMD EPYC).", "Together these used 11 vCPU-minutes."]}}